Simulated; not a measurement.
{"formula": "CaMg3Au", "space_group": "P2_1/m", "property": "relaxed structure and formation energy", "method": {"name": "r²SCAN", "program": "our DFT code", "known_error": "On alloys and other crystals with few anions or none in our tests, it missed measured formation enthalpies by 0.05 eV per atom and volumes by 1.5% on average. Its competing phases and elements may have used any of our builds. Put on one zero, their energies agreed within 0.13 meV per atom in nine of ten, but about one magnetic run in fifty ended in another state."}, "notes": ["A learned potential took the relaxation's first steps, and DFT finished it. No distortion of lower symmetry was looked for, except any that an order of spins or orbitals brings, so the crystal may be unstable against one.", "The values with spin–orbit coupling rest on a further run, with no atom moved. All the others leave it out. In our tests on six compounds, our DFT code and VASP differed by 0.01 eV per atom on average in the coupling's effect on the formation energy.", "The hull is built from a list of measured and predicted phases of these elements, in the same method. Most of those were relaxed by a learned potential and then loosely by DFT, which in a few left the potential's cell as it was.", "In our tests the cohesive energies of 22 transition metals missed by 0.4 eV per atom on average, and a compound carries its elements' errors in proportion.", "The states at the Fermi level are averaged over about 0.1 eV.", "A label such as Mg1 counts that element's sites, in the structure's order.", "The formation energy is relative to fcc Ca, hcp Mg and fcc Au.", "Our list of phases has no other structure of this formula, so none was compared."], "caution": "Some of these results are doubtful; see the notes after them.", "structure": {"cell": {"a": 5.714, "b": 5.963, "c": 7.478, "beta": 110.45}, "sites": [["Ca", "2e", 0.0932, 0.25, 0.3843], ["Mg", "2e", 0.0411, 0.25, 0.8919], ["Mg", "4f", 0.4919, 0.5016, 0.2033], ["Au", "2e", 0.6715, 0.25, 0.5396]], "relaxed_in": "r²SCAN", "before_relaxation": {"source": "a calculated one from the Alexandria database", "space_group": "P2_1/m", "cell": {"a": 5.766, "b": 5.981, "c": 7.516, "beta": 110.75}, "sites": [["Ca", "2e", 0.0918, 0.25, 0.3819], ["Mg", "2e", 0.0453, 0.25, 0.8932], ["Mg", "4f", 0.4929, 0.5023, 0.2025], ["Au", "2e", 0.6738, 0.25, 0.5408]]}}, "values": {"formation_energy_eV_per_atom": -0.371, "energy_above_hull_meV_per_atom": 50, "cohesive_energy_eV_per_atom": 2.5, "band_gap_eV": 0.0, "states_at_fermi_level_per_eV_per_atom": 0.52, "unenhanced_sommerfeld_coefficient_mJ_per_K2_per_mol_of_atoms": 1.22, "density_g_per_cm3": 4.31, "volume_Å3_per_atom": 23.87, "magnetic_order": "none", "formation_energy_with_spin_orbit_eV_per_atom": -0.382, "band_gap_with_spin_orbit_eV": 0.0, "states_at_fermi_level_with_spin_orbit_per_eV_per_atom": 0.5, "dimensions_of_bonding": 3, "is_polar": false, "nearest_neighbours_Å": {"Mg–Au": 2.74, "Ca–Au": 3.02}, "neighbours": {"Ca": "4 Au (1 at 3.02, 1 at 3.10 and 2 at 3.24 Å), 9 Mg at 3.38 to 3.59 Å and 2 Ca at 3.78 Å", "Mg1": "1 Au at 2.74 Å, 8 Mg at 3.18 to 3.50 Å and 3 Ca (2 at 3.55 and 1 at 3.59 Å)", "Mg2": "2 Au at 2.80 and 2.83 Å, 6 Mg at 2.96 to 3.34 Å and 3 Ca (1 at 3.38, 1 at 3.50 and 1 at 3.55 Å)", "Au": "5 Mg (1 at 2.74, 2 at 2.80 and 2 at 2.83 Å) and 4 Ca (1 at 3.02, 1 at 3.10 and 2 at 3.24 Å)"}, "shortest_distances_of_other_pairs_Å": {"Au–Au": 3.5}, "lowest_mixture_of_other_formulas": [{"formula": "CaMg2Au", "space_group": "Cmcm", "share_of_atoms": 0.533, "formation_energy_eV_per_atom": -0.523, "structure_is_from": "OQMD"}, {"formula": "Mg3Au", "space_group": "P6_3cm", "share_of_atoms": 0.267, "formation_energy_eV_per_atom": -0.434, "structure_is_from": "the Materials Project"}, {"formula": "CaMg2", "space_group": "P6_3/mmc", "share_of_atoms": 0.2, "formation_energy_eV_per_atom": -0.131, "structure_is_from": "the Materials Project"}], "energy_above_that_mixture_meV_per_atom": 50}, "notes_on_the_results": {"notes": ["In a separate calculation of its elastic constants at 0 K, a strain lowered the structure's energy, so it came out mechanically unstable. These values are for it undistorted.", "No moments survive from a start with parallel spins."]}, "run_times": {"relaxation_and_ground_state": ["The learned potential PET-MAD, first guess at the structure, which DFT may not use (10 atoms): 14 s on 4 vCPUs (Intel Xeon).", "Our DFT code, r²SCAN single point, 2 runs (10 atoms): 13 s (48 k-points, spin-polarised) and 13 s (150 k-points, light settings) on 4 vCPUs (AMD EPYC).", "Our DFT code, r²SCAN single point, 2 runs (10 atoms): 10 s (392 k-points) and 10 s (150 k-points, spin-polarised, light settings) on 16 vCPUs (AMD EPYC).", "Our DFT code, r²SCAN relaxation, 2 runs (10 atoms, 5 steps): 13 s (160 k-points) and 21 s (392 k-points) on 16 vCPUs (AMD EPYC).", "Our DFT code, r²SCAN single point with band energies (10 atoms, 200 k-points, bands at 272 k-points): 11 s on 16 vCPUs (AMD EPYC).", "Our DFT code, r²SCAN single point with density of states (10 atoms, 80 k-points, 640-point k-mesh for the density of states): 8 s on 16 vCPUs (AMD EPYC).", "Our DFT code, r²SCAN+SOC single point with density of states (10 atoms, 80 k-points, 640-point k-mesh for the density of states): 45 s on 16 vCPUs (AMD EPYC).", "Together these used 34 vCPU-minutes."]}}